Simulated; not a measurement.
{"fragment": "CH2CHNH2", "formula": "C2H5N", "face": "NiAl(100)", "about": "Part of a network of reactions for the thermal atomic layer deposition of NiAl on itself. The slab was cut from the crystal at rev-vdW-DF2's lattice (a = 2.881 Å), and is 8.6 Å thick, with its lowest 57% of atoms held and Al outermost. In rev-vdW-DF2 its surface energy is 26% above that of the lowest face that was tried, (110), at chemical potentials midway between those of the film's equilibria with its two neighbouring solids. In rev-vdW-DF2's tests of this slab with Cl, CO and an adatom, a finer k-mesh than the energies' moved an energy of adsorption by up to 0.02 eV (1.4%), a wider cell (where the site was the same) by 0.007 eV (0.4%), and more held layers by 0.03 eV (1.9%), where the percentages are of those energies' mean size.", "method": "Plane-wave PAW DFT. rev-vdW-DF2 made the structures and vibrations, from starts that learned potentials proposed, and r²SCAN+rVV10, optB88-vdW and RPBE are single points on those structures. optB88-vdW is close kin to rev-vdW-DF2, so their agreement shows little, and RPBE has no dispersion, so it binds large fragments too weakly. A star marks what is adsorbed. Each fragment is alone in its cell on a clean face, where a film that grows is crowded and rough. Energies are electronic, with no zero-point energy unless they say so. The slab is Al48Ni36, with its lowest 48 atoms held, in a cell of 1.00 nm² by 25 Å, with a dipole correction. Its k-mesh is 2×2 shifted for structures and 3×3 shifted for energies, which are extrapolated from a Gaussian smearing of 0.2 eV. Each energy had a search for lower electronic states. rev-vdW-DF2's also tested for a magnet, and the other methods have spin only where it found one. Free molecules and solids were relaxed in rev-vdW-DF2 too, in cells and meshes of their own, and each method has one cutoff for them and the slab. Atoms count as bonded within 1.22 times the sum of their covalent radii plus 0.1 Å, and hollows of different stacking aren't told apart. Wavenumbers are with the slab held still, so by the reduced mass the stretch of a bond to one of its atoms is too low, by up to about half where that atom is much the lighter.", "search": "The learned potential PET-MAD relaxed 112 starts, which were made by docking it at random sites. It then tried 64 changes to the lowest. Another learned potential relaxed 144 more starts. DFT relaxed 2 of the proposed structures.", "known_errors": ["Against 9 binding energies of H, O and small molecules on Ru, Rh and Ir, derived from measurements, the mean absolute error was 0.33 eV (29% of the mean size) in rev-vdW-DF2, 0.49 (43%) in r²SCAN+rVV10, 0.33 (29%) in optB88-vdW and 0.29 (25%) in RPBE. In rev-vdW-DF2, all of them were too strong. RPBE's error is mostly that of NH₃ and two alkanes, which it binds too weakly or not at all. In rev-vdW-DF2, 7 differences between them of over 0.2 eV (0.61 on average) were 25% off, and 100% had the right sign. So rev-vdW-DF2 missed our pass mark (0.2 eV and 25%, with differences under 50% off and 85% right in sign). Trends between faces are barely tested. No measured case had a halogen, a precursor or a large ligand, or was on Mo or a compound.", "A random 75 early fragments were searched again, about three times as hard and from another seed. In rev-vdW-DF2 that found a state over 0.1 eV lower (3% of a mean formation energy) in 6 of them, by at most 0.8 eV. The larger ones among them had had about 50 to 65 starts on PET-MAD, where later ones have 112."], "adsorption_energy_eV": {"reaction": "CH2CHNH2(g) → CH2CHNH2*", "rev-vdW-DF2": -2.59, "r²SCAN+rVV10": -2.82, "optB88-vdW": -2.64, "RPBE": -1.74, "range": "1.08 eV, 44% of their mean size (0.23 eV without RPBE)", "signs": "agree"}, "formation_energy_eV": {"reaction": "2 CH4(g) + NH3(g) → CH2CHNH2* + 3 H2(g)", "rev-vdW-DF2": 0.21, "r²SCAN+rVV10": 0.31, "optB88-vdW": 0.12, "RPBE": 1.28, "range": "1.16 eV, 242% of their mean size (0.19 eV without RPBE)", "signs": "agree"}, "desorption": {"about": "Whole, by detailed balance with an ideal gas, assuming that every collision sticks with no barrier, on 15 sites a nm². It may react sooner. The adsorbate's atoms vibrate harmonically on a rigid slab, with imaginary modes and those under 50 cm⁻¹ raised to that, which understates the entropy of what is loosely bound.", "°C": [200, 300, 400], "rev-vdW-DF2_zero_point_change_on_adsorbing_eV": 0.05, "free_energy_of_adsorption_at_10_Pa_eV": {"rev-vdW-DF2": [-1.17, -0.88, -0.6], "r²SCAN+rVV10": [-1.41, -1.12, -0.83], "optB88-vdW": [-1.23, -0.94, -0.65], "RPBE": [-0.33, -0.04, 0.25]}, "log10_rate_constant_per_s": {"rev-vdW-DF2": [-8.4, -3.7, -0.4], "r²SCAN+rVV10": [-10.9, -5.8, -2.2], "optB88-vdW": [-9.0, -4.2, -0.9], "RPBE": [0.6, 3.7, 5.9], "range": [11.5, 9.5, 8.1], "range_without_RPBE": [2.5, 2.1, 1.8]}}, "in_rev-vdW-DF2": {"bonded": "C to 1 Al (×2); N to 1 Al", "bonds_to_the_slab_Å": {"C1–Al(s)": [2.04], "C4–Al(s)": [2.04], "N6–Al(s)": [2.03]}, "own_bonds_Å": {"C1–H2": 1.1, "C1–H3": 1.11, "C1–C4": 1.54, "C4–H5": 1.1, "C4–N6": 1.53, "N6–H7": 1.03, "N6–H8": 1.03}, "bader_charge_e": -1.49, "bader_charges_e": {"C1": -0.63, "H2": -0.01, "H3": -0.03, "C4": -0.33, "H5": -0.01, "N6": -1.2, "H7": 0.36, "H8": 0.36}, "work_function_eV": {"clean": 4.22, "with_it": 3.68}, "largest_move_of_a_slab_atom_Å": 0.17, "wavenumbers_cm-1": "132 171 209 375 393 444 537 571 599 810 938 974 1052 1072 1135 1187 1294 1366 1534 2871 2920 2946 3259 3335", "poses_and_their_eV_above_it_on_the_structures_mesh": [["C to 1 Al (×2); N to 1 Al", 0.0], ["C to 1 Al (×2); N to 1 Al", 0.4]], "structure_Å": "C1 0.00 0.00 2.01; H2 0.71 -0.64 2.56; H3 -0.93 0.00 2.62; C4 0.63 1.41 1.90; H5 1.30 1.61 2.75; N6 -0.44 2.51 1.92; H7 -0.01 3.35 2.33; H8 -1.22 2.24 2.54; Al(s) -0.23 -0.80 0.14; Al(s) 1.48 1.51 0.04; Al(s) -0.97 3.02 0.02"}, "run_times": ["a search for a fragment's poses with the learned potential PET-MAD (92 atoms): 367 s on 16 vCPUs (Intel Xeon).", "relaxations with a learned potential, and not DFT (92 atoms): 27 s on one shared H100.", "rev-vdW-DF2 relaxation of a slab, 3 runs (84 to 92 atoms): 53 to 164 s each on 16 vCPUs (AMD EPYC, Intel Xeon).", "rev-vdW-DF2 single point on a slab, with a search for lower electronic states, 3 runs (84 to 92 atoms): 25 to 516 s each on 16 vCPUs (AMD EPYC, Intel Xeon).", "r²SCAN+rVV10 single point on a slab, with a search for lower electronic states, 2 runs (84 to 92 atoms): 173 to 214 s each on 16 vCPUs (AMD EPYC, Intel Xeon).", "optB88-vdW single point on a slab, with a search for lower electronic states, 2 runs (84 to 92 atoms): 37 to 38 s each on 16 vCPUs (AMD EPYC).", "RPBE single point on a slab, with a search for lower electronic states, 2 runs (84 to 92 atoms): 30 to 58 s each on 16 vCPUs (AMD EPYC, Intel Xeon).", "rev-vdW-DF2 force constants of an adsorbate by finite differences in the DFT code, 2 runs (92 atoms): 288 to 439 s each on 16 vCPUs (AMD EPYC)."]}